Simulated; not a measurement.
{"formula": "Rb2Ca2US6", "space_group": "C2/m", "property": "refractive index and optical absorption", "method": {"name": "r²SCAN+rVV10 by independent particles, moved to HSE06's gap, without excitons, local fields, phonons or spin–orbit coupling", "program": "dft", "known_error": "In our tests on 54 crystals with direct gaps over 1.2 eV, it missed the refractive index measured below the gap by 3% on average, while Abbe numbers were about a quarter too high, and absorption near the edge was often only half the measured."}, "notes": ["With an empty 5f shell, the real absorption can begin far under HSE06's gap. UO₃'s begins about 1 eV under it (Wei et al., Chem. Sci. 16, 6744, 2025), and uranyl salts absorb from 2.5 eV (Skrodzki et al., Sci. Rep. 8, 11629, 2018), though our HSE06 gives UO₂F₂ a gap of 5.0 eV. If p, d or f levels of uranium form a band edge, spin–orbit coupling mixes them, which can brighten a weak or forbidden transition, though not one that parity forbids, and can shrink the spread between polarisations. r²SCAN+rVV10 misplaces the f levels of uranium, so the transitions from or to them are unreliable.", "The onsets share the error of HSE06's gap. In our three tests on gaps that end in an empty f level, HSE06 without spin–orbit coupling lay 0 to 1.1 eV above the measured optical gap.", "Coordinates of k are in the reciprocal axes of the conventional cell.", "The remaining notes are on the crystal's structure and ground state.", "The gap in r²SCAN+rVV10 is typically 20 to 30% too narrow, by our tests.", "With spin–orbit coupling a gap in r²SCAN+rVV10 is usually too narrow, so it needn't be nearer the real one than the gap without."], "caution": "Some of these results are doubtful; see the notes after them.", "values": {"refractive_index_at_long_wavelengths": 2.13, "electronic_permittivity": 4.52, "refractive_index_at_589_nm": 2.28, "refractive_index_at_589_nm_by_polarisation": {"nearly perpendicular to the ab plane": 2.18, "at 4° from a": 2.31, "along b": 2.34}, "birefringence_at_long_wavelengths": 0.107, "birefringence_at_589_nm": 0.158, "abbe_number": null, "onset_of_direct_absorption_at_1_per_μm_eV": 2.9, "onset_above_band_gap_eV": 0.4, "onset_of_direct_absorption_at_10_per_μm_eV": 3.01, "direct_absorption_at_589_nm_per_μm": 0, "efficiency_of_an_ideal_solar_cell_0.5_μm_thick_by_direct_absorption_percent": 7.2}, "structure": {"cell": {"a": 6.992, "b": 11.95, "c": 8.062, "beta": 107.68}, "sites": [["Rb", "4g", 0, 0.1753, 0], ["Ca", "4h", 0, 0.3343, 0.5], ["U", "2c", 0, 0, 0.5], ["S", "4i", 0.2361, 0, 0.3111], ["S", "8j", 0.2188, 0.1529, 0.6895]], "relaxed_in": "r²SCAN+rVV10", "starting_structure": "a calculated one from the Alexandria database"}, "ground_state": {"method": "r²SCAN+rVV10", "program": "dft", "energy_above_hull_meV_per_atom": 45, "magnetic_order": "none"}, "notes_on_the_results": {"notes": ["Every transition is moved up by 1.20 eV, which makes the least direct gap 2.51 eV, as in HSE06. That is also its band gap, to within 0.02 eV.", "The transition across r²SCAN+rVV10's least direct gap, at the zone-boundary point k = (0, 1, 0), is forbidden or nearly so: its Kane energy 2|p|²/m is under 0.01 eV. No transition at that point up to 3.0 eV higher has a mean Kane energy of 1 eV.", "Direct absorption that is under 1 per μm, but can still matter in a thick piece, begins at the least direct gap of 2.51 eV.", "Some polarisation reaches 1 per μm at 2.58 eV, but from 2.68 to 2.88 eV none does, and only at 2.97 eV do they all. The first polarisation lies along b and the last along c, 90° apart. In between, the strongest absorption falls back to 0.18 per μm, at 2.76 eV.", "Up to 10 eV, the mean ε₂, smoothed by 0.1 eV, has peaks of 3.7 at 3.4 eV, 7.7 at 5.7 eV, 3.7 at 6.7 eV and 4.9 at 8.8 eV.", "The mean index rises by 0.1853 from 656 to 486 nm, for an Abbe number of 6.9, which doesn't count, since the crystal absorbs at or near those wavelengths.", "Sunlight (AM1.5G) offers 6.2 mA/cm² above the band gap of 2.50 eV, of which a film 500 nm thick on a mirror, with no reflection at its front, absorbs 3.6. With only the radiative loss of a perfect absorber with that gap, a film's efficiency would be 7.2%.", "Spin–orbit coupling, which is left out, narrows the least direct gap by 0.18 eV, and may move the onsets by as much.", "A weaker band lies below the main absorption, and the onset at 1 per μm may be either's."]}, "run_times": {"this_property": ["HSE06 single point with band energies (11 atoms, 48 k-points, bands at 3 k-points): 74 s on 16 vCPUs (AMD EPYC).", "r²SCAN+rVV10 single point with independent-particle optics (11 atoms, 63 k-points, 123 bands, k·p interpolation between the k-points): 54 s on 4 vCPUs (AMD EPYC).", "r²SCAN+rVV10 single point with independent-particle optics (11 atoms, 63 k-points, 1 k-point for the optics, 40 empty bands): 36 s on 4 vCPUs (AMD EPYC).", "Together these used 26 vCPU-minutes."]}}